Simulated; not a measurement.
{"formula": "HfV2", "space_group": "Fd-3m", "property": "the elastic constants, and the bulk, shear and Young's moduli", "method": {"name": "small strains, starting from the crystal as relaxed in rVV10", "program": "VASP 6.6.1", "run_in": "rVV10", "as_run": ["VASP strained the relaxed crystal, in rVV10."], "by_quantity": ["elastic constant C₁₁, elastic constant C₁₂, elastic constant C₁₃, elastic constant C₃₃, elastic constant C₄₄, elastic constant C₆₆: rVV10; from a calculation that gave no moduli"], "in_general": "The cell is strained slightly along each independent direction, its atoms are relaxed, and the elastic constants are read from the stresses, in the ground state's own method and magnetic order. The moduli are Hill's means for a dense polycrystal at 0 K. They say how a perfect crystal gives at first, and nothing of when it yields or breaks. Our DFT code, VASP or ABINIT gives the forces and stresses, and our own scripts fit the constants to them. Outside our DFT code they also relax the atoms, and they correct VASP's stress for its cutoff."}, "notes": ["VASP strained the relaxed crystal, in rVV10."], "caution": "Some of these results are doubtful; see the notes after them.", "structure": {"origin_choice": 2, "cell": {"a": 7.344}, "sites": [["Hf", "8a", 0.125, 0.125, 0.125], ["V", "16d", 0.5, 0.5, 0.5]], "relaxed_in": "rVV10", "starting_structure": "a measured one from the Crystallography Open Database"}, "values": {"bulk_modulus_in_GPa": null, "shear_modulus_in_GPa": null, "Young's_modulus_in_GPa": null}, "notes_on_the_results": {"notes": ["Elastic constants in GPa (atoms relaxed under strains of about 2%): C₁₁ = 145, C₁₂ = 148, C₄₄ = 0.8.", "The crystal is mechanically unstable, and has no moduli: a strain in the proportions ε₁ = ε₂ = −0.5, ε₃ = 1 lowers its energy. That strain's stiffness is so near zero that a small error could reverse this."], "on_the_method": {"caveats": ["The crystal is mechanically unstable, and has no moduli: a strain in the proportions ε₁ = ε₂ = −0.5, ε₃ = 1 lowers its energy. That strain's stiffness is so near zero that a small error could reverse this."]}}, "run_times": {"this_calculation": ["The learned potential PET-OMat, finite-difference Hessian to precondition DFT's relaxation, 2 runs (6 atoms): 8 to 11 s each on 4 vCPUs (Intel Xeon).", "VASP, rVV10 relaxation in a fixed cell for the elastic constants, 2 runs (6 atoms, 13×13×13 k-mesh, 2 steps): 8.6 to 16 min each on 16 vCPUs.", "Together these used 6.5 vCPU-hours."]}}